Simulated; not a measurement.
{"material": "amorphous HfSiO₄", "defect": "W in place of Hf", "method": "These results are calculated by density functional theory, in the hybrid HSE06 unless a key names another functional. The film is modelled by 6 periodic cells, with no surface, which were chosen from 8 for a low energy, a wide gap and few dangling bonds. First the learned potential PET-MAD-S 1.6 quenched them from the melt at about 70 K/ps, with springs to keep hot anions from pairing. r²SCAN then aged each by keeping whichever of over 100 local disturbances lowered it, and r²SCAN+rVV10 relaxed it to zero stress. Plain r²SCAN then relaxed its atoms once more. Each site is a random Hf atom of a cell. The film only relaxes about the defect, and isn't melted or annealed with it, so an impurity that was there during growth may be bonded otherwise. Our plane-wave PAW DFT code relaxed each charge at fixed volume and spin, first in r²SCAN (500 eV) from distorted starts and from the neighbouring charges' structures, and then in HSE06 (450 eV) from the best of those, at Γ. Spin–orbit coupling and zero-point motion are left out. Charged cells have Kumagai and Oba's correction, and vertical levels that of Gake et al., both in our own code, with the film's dielectric constants from perturbation theory in r²SCAN, at Γ in one to three of its cells.", "known_error": "In our tests, mostly on vacancies, H and main-group guests in oxides and nitrides, a site's thermodynamic level in HSE06 moved by 0.05 eV in VASP at the same structures (root mean square), by 0.2 in a cell four times as large, and by 0.2 with 60% more starts, which moved a mean of six sites by 0.1. Most hardly moved, and a few by 1 eV or more. Those starts moved HSE06's vertical levels by 0.4 eV, and formation energies in both HSE06 and r²SCAN by 0.2, apart from two sites in Si₃N₄. Where we compared them, HSE06's gaps of such cells lay from about 1.5 eV under measured ones (SiO₂ and AlN) to about 1 over (Nb₂O₅), so whether a level near an edge is in a real film's gap isn't settled.", "check_against_measurements": "In HSE06, eleven vertical levels in amorphous oxides were 0.9 eV from measured absorption, photoemission and detrapping energies (root mean square), which misses our bar of 0.6, though an absorption also has the attraction that these leave out. The error in a change was 1.2 eV, against 2.1 for predicting none. HSE06's thermodynamic levels in two silicate glasses failed against redox potentials in melts: under 80% of pairs were in order, and changes were worse than predicting none. A melt compensates each charge and these cells don't, and the errors follow the defect's charge, by about 1 eV for each unit.", "definitions": "A level is the Fermi level at which two relaxed charges are equal in energy, whatever barrier lies between them. A vertical level keeps the atoms of its first charge, and has no attraction between electron and hole. Each method's edges are its own highest filled and lowest empty levels of the same cell with nothing added. They can be tail states, and they and the film's own traps can lie on the miscoordinated atoms that a fast quench leaves. U is the level at which a charge gains an electron less that at which it loses one. It is given only at sites where every carrier is on or beside the defect, and the spin on the W changes in both steps with no bond between anions made or broken, so its mean needn't be the difference of the mean levels. A carrier counts as spread if under about half of it lies in a sphere of 15 atoms' volume. So small a cell can't hold a shallow, hydrogen-like state. A state with no unpaired electron is spin-restricted. Each method has its own state of each charge, which is the lowest that it found, except that one with a spread carrier has to be 0.7 eV lower to count, and one with a carrier trapped elsewhere 0.5 eV. Charges that weren't tried can be lower, as the film itself can trap further carriers. A bond is any contact within 0.45 Å of the covalent radii's sum that no third atom bridges at over 80°. Formation energies have the Fermi level at the method's own valence edge, and exchange atoms with bcc W and hcp Hf. They leave out what the glass itself gained, where undoing the defect shows a gain. If the W held all the change, its formal valence would be the charge plus 4.", "charges_tried": ["+2", "+1", "0", "−1"], "sites": 6, "levels": [{"charges": "+2/+1", "above_valence_edge_in_hse06_ev": {"mean": 2.72, "standard_deviation": 0.27, "sites": 6}, "below_conduction_edge_in_hse06_ev": {"mean": 3.22, "standard_deviation": 0.26, "sites": 6}, "above_valence_edge_by_site_in_hse06_ev": [2.56, 3.19, 2.68, 2.42, 2.61, 2.87], "above_valence_edge_in_r2scan_ev": {"mean": 2.04, "standard_deviation": 0.28, "sites": 6}}, {"charges": "+1/0", "above_valence_edge_in_hse06_ev": {"mean": 3.69, "standard_deviation": 0.17, "sites": 6}, "below_conduction_edge_in_hse06_ev": {"mean": 2.25, "standard_deviation": 0.13, "sites": 6}, "above_valence_edge_by_site_in_hse06_ev": [3.47, 3.72, 3.95, 3.78, 3.56, 3.67], "above_valence_edge_in_r2scan_ev": {"mean": 2.95, "standard_deviation": 0.13, "sites": 6}}, {"charges": "0/−1", "above_valence_edge_in_hse06_ev": {"mean": 4.69, "standard_deviation": 0.19, "sites": 6}, "below_conduction_edge_in_hse06_ev": {"mean": 1.25, "standard_deviation": 0.18, "sites": 6}, "above_valence_edge_by_site_in_hse06_ev": [4.52, 4.91, 4.67, 4.88, 4.43, 4.74], "above_valence_edge_in_r2scan_ev": {"mean": 3.85, "standard_deviation": 0.19, "sites": 6}}], "vertical_levels": [{"from_charge": "+2", "to_charge": "+1", "above_valence_edge_in_hse06_ev": {"mean": 3.97, "standard_deviation": 0.19, "sites": 6}, "below_conduction_edge_in_hse06_ev": {"mean": 1.97, "standard_deviation": 0.17, "sites": 6}, "above_valence_edge_by_site_in_hse06_ev": [3.81, 4.3, 3.98, 3.75, 3.97, 4.01]}, {"from_charge": "+1", "to_charge": "+2", "above_valence_edge_in_hse06_ev": {"mean": 1.28, "standard_deviation": 0.28, "sites": 6}, "below_conduction_edge_in_hse06_ev": {"mean": 4.66, "standard_deviation": 0.28, "sites": 6}, "above_valence_edge_by_site_in_hse06_ev": [0.96, 1.52, 1.29, 0.97, 1.3, 1.65]}, {"from_charge": "+1", "to_charge": "0", "above_valence_edge_in_hse06_ev": {"mean": 4.91, "standard_deviation": 0.28, "sites": 6}, "below_conduction_edge_in_hse06_ev": {"mean": 1.03, "standard_deviation": 0.23, "sites": 6}, "above_valence_edge_by_site_in_hse06_ev": [4.72, 4.78, 5.44, 4.99, 4.82, 4.74]}, {"from_charge": "0", "to_charge": "+1", "above_valence_edge_in_hse06_ev": {"mean": 2.37, "standard_deviation": 0.22, "sites": 6}, "below_conduction_edge_in_hse06_ev": {"mean": 3.57, "standard_deviation": 0.24, "sites": 6}, "above_valence_edge_by_site_in_hse06_ev": [2.18, 2.63, 2.08, 2.48, 2.29, 2.56]}, {"from_charge": "0", "to_charge": "−1", "above_valence_edge_in_hse06_ev": {"mean": 5.98, "standard_deviation": 0.1, "sites": 5}, "below_conduction_edge_in_hse06_ev": {"mean": -0.04, "standard_deviation": 0.04, "sites": 5}, "above_valence_edge_by_site_in_hse06_ev": [5.97, 6.05, 6.11, null, 5.9, 5.89], "notes_on_hse06": ["At 4 of the 6 sites it lies within the conduction band.", "At 1 of the 6 sites there is no value, as a carrier lay away from the defect, the orbital nearest the gap wasn't the defect's, the changed state wasn't found on it, or a calculation failed. The mean leaves such sites out."]}, {"from_charge": "−1", "to_charge": "0", "above_valence_edge_in_hse06_ev": {"mean": 3.28, "standard_deviation": 0.29, "sites": 6}, "below_conduction_edge_in_hse06_ev": {"mean": 2.66, "standard_deviation": 0.3, "sites": 6}, "above_valence_edge_by_site_in_hse06_ev": [3.15, 3.67, 3.08, 3.3, 2.91, 3.55]}], "u_by_charge_in_hse06_ev": {"+1": {"mean": 0.97, "standard_deviation": 0.31, "sites": 6}, "0": {"mean": 1.0, "standard_deviation": 0.17, "sites": 6}}, "states_in_hse06": [{"charge": "+2", "sites_where_it_is_the_lowest_of_the_charges_tried_somewhere_in_the_gap": 6, "sites_by_unpaired_electrons": {"0": 6}, "bonds_of_the_added_W": {"O": {"mean_number": 5.5, "mean_length_angstrom": 1.92}}, "formation_energy_in_r2scan_ev": {"mean": 1.22, "standard_deviation": 0.48, "sites": 6}}, {"charge": "+1", "sites_by_where_its_carriers_lie": {"on or beside the defect": 6}, "sites_where_it_is_the_lowest_of_the_charges_tried_somewhere_in_the_gap": 6, "sites_by_unpaired_electrons": {"1": 6}, "sites_by_element_with_most_spin": {"W": 6}, "spin_on_the_added_W_where_the_state_has_unpaired_electrons": {"mean": 0.72, "standard_deviation": 0.04, "sites": 6}, "bonds_of_the_added_W": {"O": {"mean_number": 5.5, "mean_length_angstrom": 1.97}}, "formation_energy_in_r2scan_ev": {"mean": 3.27, "standard_deviation": 0.32, "sites": 6}}, {"charge": "0", "sites_by_where_its_carriers_lie": {"on or beside the defect": 6}, "sites_where_it_is_the_lowest_of_the_charges_tried_somewhere_in_the_gap": 6, "sites_by_unpaired_electrons": {"2": 5, "0": 1}, "sites_by_element_with_most_spin": {"W": 5}, "spin_on_the_added_W_where_the_state_has_unpaired_electrons": {"mean": 1.45, "standard_deviation": 0.06, "sites": 5}, "bonds_of_the_added_W": {"O": {"mean_number": 5.3, "mean_length_angstrom": 2.01}}, "formation_energy_in_r2scan_ev": {"mean": 6.21, "standard_deviation": 0.23, "sites": 6}}, {"charge": "−1", "sites_by_where_its_carriers_lie": {"on or beside the defect": 6}, "sites_where_it_is_the_lowest_of_the_charges_tried_somewhere_in_the_gap": 6, "sites_by_unpaired_electrons": {"1": 4, "3": 2}, "sites_by_element_with_most_spin": {"W": 6}, "spin_on_the_added_W_where_the_state_has_unpaired_electrons": {"mean": 1.26, "standard_deviation": 0.77, "sites": 6}, "bonds_of_the_added_W": {"O": {"mean_number": 5.3, "mean_length_angstrom": 2.06}, "Si": {"mean_number": 0.2, "mean_length_angstrom": 2.59}}, "formation_energy_in_r2scan_ev": {"mean": 10.06, "standard_deviation": 0.21, "sites": 6}}], "film": {"cells": 6, "atoms_in_a_cell": {"Hf": 18, "O": 72, "Si": 18}, "atoms_of_all_its_cells_by_number_of_bonds_in_r2scan": {"Hf": {"5": 20, "6": 59, "7": 25, "8": 4}, "O": {"2": 219, "3": 196, "4": 17}, "Si": {"4": 107, "5": 1}}, "density_in_r2scan_rvv10_g_per_cm3": 5.42, "static_dielectric_constant_in_r2scan": 9.19, "electronic_dielectric_constant_in_r2scan": 3.09, "gap_in_hse06_ev": 5.94, "gap_in_r2scan_ev": 4.77, "cells_found_to_trap_one_hole_stably_with_nothing_added_in_hse06": "6 of 6", "level_of_that_hole_above_valence_edge_in_hse06_ev": {"mean": 0.82, "standard_deviation": 0.19, "sites": 6}, "cells_found_to_trap_one_electron_stably_with_nothing_added_in_hse06": "6 of 6", "level_of_that_electron_above_valence_edge_in_hse06_ev": {"mean": 5.36, "standard_deviation": 0.13, "sites": 6}}, "run_times": ["a batch of r²SCAN relaxations in our DFT code, 100 runs (108 atoms): 13 to 1,164 s each on 16 vCPUs (AMD EPYC, Intel Xeon).", "a batch of HSE06 relaxations in our DFT code, 37 runs (108 atoms): 43 to 789 s each on 16 vCPUs (AMD EPYC).", "a batch of HSE06 single points in our DFT code, 6 runs (108 atoms): 508 to 1,183 s each on 16 vCPUs (AMD EPYC)."]}